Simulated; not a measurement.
{"formula": "Nb4V2Si5", "space_group": "Ibam", "property": "electric field gradients and quadrupole couplings", "method": {"name": "r²SCAN", "program": "dft", "known_error": "In our tests on 74 crystals, 83 quadrupole couplings of various elements lay typically 10% from the measured ones, and within 25% four times in five, though small ones can be far off."}, "notes": ["The gradients are for atoms at rest. Vzz is the tensor's principal value of largest size. A coupling is the size of eQVzz/h, for the isotope's tabulated quadrupole moment Q (Stone, IAEA, INDC(NDS)-0833, 2021). A site's number counts its element's sites in the structure's order."], "caution": "Some of these results are doubtful; see the notes after them.", "values": {"sites": {"Nb1": {"Vzz_1e21_V_per_m2": -4.19, "asymmetry": 0.15, "Vzz_axis": "along c", "isotope": "93Nb", "quadrupole_coupling_size_MHz": 32.4, "highest_NQR_line_MHz": 5.4}, "Nb2": {"Vzz_1e21_V_per_m2": -5.49, "asymmetry": 0.01, "Vzz_axis": "at 30° to its shortest bond (to Si)", "isotope": "93Nb", "quadrupole_coupling_size_MHz": 42.5, "highest_NQR_line_MHz": 7.08}, "V": {"Vzz_1e21_V_per_m2": -4.66, "asymmetry": 1.0, "isotope": "51V", "quadrupole_coupling_size_MHz": 5.85, "highest_NQR_line_MHz": 1.12}, "Si1": {"Vzz_1e21_V_per_m2": -4.25, "asymmetry": 0.63}, "Si2": {"Vzz_1e21_V_per_m2": -4.46, "asymmetry": 0.47}, "Si3": {"Vzz_1e21_V_per_m2": 3.82, "asymmetry": 1.0}}}, "structure": {"cell": {"a": 7.859, "b": 16.395, "c": 4.986}, "sites": [["Nb", "8j", 0.1143, 0.1436, 0], ["Nb", "8j", 0.2453, 0.4359, 0], ["V", "8g", 0, 0.3088, 0.25], ["Si", "4a", 0, 0, 0.25], ["Si", "8j", 0.0831, 0.5671, 0], ["Si", "8j", 0.2055, 0.7826, 0]], "relaxed_in": "r²SCAN", "starting_structure": "a calculated one from the Materials Project"}, "ground_state": {"method": "r²SCAN", "program": "dft", "energy_above_hull_meV_per_atom": 0, "magnetic_order": "none"}, "notes_on_the_results": {"notes": ["By Löwdin's projections, Nb1's d orbitals hold 4.38 electrons, and dxy + dx²−y² − (dxz + dyz)/2 − dz² is −0.05, with z along the axis of Vzz; Nb2's d orbitals hold 4.59 electrons, and dxy + dx²−y² − (dxz + dyz)/2 − dz² is −0.17, with z along the axis of Vzz. These counts move charge from anions to cations, so they compare only between sites with like neighbours, and to about 0.03 electron. A positive imbalance makes Vzz more positive, but uneven p orbitals, which aren't counted, often outweigh it.", "At V, Si1, Si2 and Si3, a coarser mesh of k-points may change the gradient by up to a quarter, or by 0.04 × 10²¹ V/m² where it is small.", "Where the asymmetry is near 1, Vzz's sign and axis say little."]}, "run_times": {"this_property": ["r²SCAN single point with electric field gradients, 2 runs (22 atoms): 15 s (320 k-points) and 19 s (648 k-points) on 16 vCPUs (AMD EPYC).", "r²SCAN single point (22 atoms, 320 k-points): 25 s on 16 vCPUs (AMD EPYC).", "Together these used 16 vCPU-minutes."]}}